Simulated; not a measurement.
{"formula": "Ni5In3Ge2", "space_group": "Cmcm", "property": "orbital make-up of the electronic states", "method": {"name": "r²SCAN, with Löwdin's projections of the states", "program": "our DFT code", "known_error": "In our tests on 61 crystals, our DFT code and VASP agreed within 0.05 eV on a centre and 1 point on a share nine times in ten, but another choice of orbitals often changes a share by 10 to 60% of itself, and typically moves a centre by 0.1 eV, or by 0.3 for an early metal's d and 0.7 for a metal's p."}, "notes": ["Our DFT code projects the states on free atoms' orbitals, made orthogonal by Löwdin's method, and our own script averages over energy, so counts and shares are approximate.", "A shell's centre is the mean energy of the middle 80% of its filled states, over all its element's atoms, and its marks are the means around their 10% and 90% points. Its count includes its share of the bonds, so a formally empty shell has one too.", "Energies are from the Fermi level, and states are counted down to −12 eV, or −17 for In 5s, In 5p, Ge 4s and Ge 4p. A shell may have gaps between its marks, so its centre is a mean and needn't be a level. Weight in a distant band can pull a mark far out, and the centre too.", "Densities of states are of both spins, and are converged to about 5%, except beside narrow peaks and in dips. Those at the Fermi level are averaged over about 0.1 eV, so beside a steep edge they take in its tail.", "The rest of the states lies in shells that aren't named, such as most elements' outer s, or in no orbital, as between the atoms. Most metals' empty p shells aren't projected on, so their neighbours' counts and shares take in part of that weight.", "These states are calculated without spin–orbit coupling, which would split In 5p."], "structure": {"cell": {"a": 3.961, "b": 12.555, "c": 11.818}, "sites": [["Ni", "4c", 0, 0.3395, 0.25], ["Ni", "8f", 0, 0.1572, 0.1435], ["Ni", "8f", 0, 0.4773, 0.6454], ["In", "4a", 0, 0, 0], ["In", "8f", 0, 0.3322, 0.0261], ["Ge", "4c", 0, 0.707, 0.25], ["Ge", "4c", 0, 0.9642, 0.25]], "relaxed_in": "r²SCAN", "starting_structure": "a calculated one from the Open Quantum Materials Database"}, "values": {"filled_shells": {"Ni 3d": {"electrons_per_atom": 8.9, "centre_eV": -2.02, "lower_mark_eV": -3.7, "upper_mark_eV": -0.9}, "In 5s": {"electrons_per_atom": 1.1, "centre_eV": -6.51, "lower_mark_eV": -10.0, "upper_mark_eV": -2.7}, "In 5p": {"electrons_per_atom": 2.2, "centre_eV": -4.28, "lower_mark_eV": -9.3, "upper_mark_eV": -1.2}, "Ge 4s": {"electrons_per_atom": 1.5, "centre_eV": -9.23, "lower_mark_eV": -11.3, "upper_mark_eV": -4.2}, "Ge 4p": {"electrons_per_atom": 3.0, "centre_eV": -4.04, "lower_mark_eV": -7.1, "upper_mark_eV": -1.2}}, "states_at_the_fermi_level_per_eV_per_atom": 0.4, "mean_states_per_eV_per_atom_in_ranges_from_the_fermi_level": {"−1.5 to 0 eV": 1.16, "−0.3 to 0 eV": 0.44, "0 to 0.3 eV": 0.36, "0 to 1.5 eV": 0.34}, "shares_at_the_fermi_level_percent": {"Ni 3d": 62, "In 5p": 15, "Ge 4p": 12, "In 5s": 3, "Ge 4s": 2, "the rest": 5}, "states_at_the_fermi_level_per_eV_per_atom_of_its_element": {"Ni 3d": 0.49, "In 5s": 0.044, "In 5p": 0.2, "Ge 4s": 0.044, "Ge 4p": 0.24}}, "ground_state": {"method": "r²SCAN", "program": "our DFT code", "energy_above_hull_meV_per_atom": 54, "magnetic_order": "none"}, "notes_on_the_results": {"notes": ["Within 1.5 eV of the Fermi level the density of states, per eV and atom and averaged over about 0.1 eV, is highest (2.69) at −1.30 eV. It stays above half of that from −2.88 to −1.02 eV, which reaches beyond those 1.5 eV. Within 1.5 eV of the Fermi level it is lowest (0.32) at the upper end of that range."]}, "run_times": {"this_property": ["Our DFT code, r²SCAN single point with density of states (20 atoms, 300 k-points, 1,734-point k-mesh for the density of states): 3.0 min on 16 vCPUs (Intel Xeon)."]}}